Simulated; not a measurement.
{"formula": "K8Bi2Te", "space_group": "Immm", "property": "refractive index and optical absorption", "method": {"name": "r²SCAN with spin–orbit coupling, by independent particles, with the shift that would give HSE06's gap without the coupling, and without excitons, local fields or phonons", "program": "dft", "known_error": "In our tests it missed 15 measured gaps of compounds of Tl, Pb or Bi by 0.4 eV on average, mostly too low, and eight refractive indices were 4% too high."}, "notes": ["Each transition is smeared by 0.1 eV, which limits how well an onset is placed.", "The remaining notes are on the crystal's structure and ground state.", "The ground state's two gaps alone don't show whether spin–orbit coupling has inverted the bands.", "Without spin–orbit coupling, the gap in r²SCAN+rVV10 of a compound of Pb, Bi or Po can be far wider than the real one, as it is in PbTe and Bi₂Te₃.", "With spin–orbit coupling a gap in r²SCAN+rVV10 is usually too narrow, unless the bands are inverted, so it needn't be nearer the real one than the gap without."], "structure": {"cell": {"a": 5.971, "b": 8.34, "c": 17.954}, "sites": [["K", "4g", 0, 0.2749, 0], ["K", "4i", 0, 0, 0.1842], ["K", "8l", 0, 0.2363, 0.3488], ["Bi", "4j", 0.5, 0, 0.3208], ["Te", "2b", 0, 0.5, 0.5]], "relaxed_in": "r²SCAN+rVV10", "starting_structure": "a calculated one from the Alexandria database"}, "values": {"refractive_index_at_long_wavelengths": 2.64, "electronic_permittivity": 6.96, "refractive_index_at_589_nm": 2.74, "refractive_index_at_589_nm_by_polarisation": {"along a": 2.55, "along b": 2.85, "along c": 2.81}, "birefringence_at_long_wavelengths": 0.024, "birefringence_at_589_nm": 0.301, "abbe_number": null, "onset_of_direct_absorption_at_1_per_μm_eV": 0.66, "onset_above_band_gap_eV": 0.23, "onset_of_direct_absorption_at_10_per_μm_eV": 1.72, "direct_absorption_at_589_nm_per_μm": 22, "efficiency_of_an_ideal_solar_cell_0.5_μm_thick_by_direct_absorption_percent": 10.0}, "ground_state": {"method": "r²SCAN+rVV10", "program": "dft", "energy_above_hull_meV_per_atom": 7, "magnetic_order": "none"}, "notes_on_the_results": {"notes": ["Every transition is moved up by 0.06 eV, which without the coupling would make the least direct gap 0.79 eV, as in HSE06. The coupling narrows r²SCAN's least direct gap by 0.29 eV, to 0.43 eV, which the shift makes 0.50 eV. It narrows r²SCAN's band gap by 0.34 eV, and the same change turns the 0.77 eV in HSE06 into 0.43 eV.", "Some polarisation reaches 1 per μm at 0.63 eV, and at 0.74 eV all of them do, a spread of 0.10 eV. By axis, it is first reached at 0.63 eV along a, 0.65 eV along b and 0.74 eV along c.", "Up to 7 eV, the mean ε₂, smoothed by 0.1 eV, has peaks of 5.4 at 2.2 eV and 6.5 at 3.3 eV.", "Light of 589 nm lies above the direct gap, so the index there is the real part of a complex one, which we haven't tested and which can change fast with the wavelength. The mean index doesn't rise from 656 nm to 486, where it is 2.94 and 2.42, so it has no Abbe number.", "Sunlight (AM1.5G) offers 66.8 mA/cm² above the band gap of 0.43 eV, of which a film 500 nm thick on a mirror, with no reflection at its front, absorbs 61.0 by direct transitions. With only the radiative loss of a perfect absorber with that gap, a film's efficiency would be 10.0%.", "Without the coupling, by the same functional and shift, absorption would reach 1 per μm at 0.94 eV, which is 0.17 eV above its band gap of 0.77 eV; the spread between polarisations would be 0.30 eV; at 589 nm the absorption would be 14 per μm and the index 2.97; a film's efficiency would be 22.1%."]}, "run_times": {"this_property": ["r²SCAN single point, 2 runs (11 atoms): 5 s (24 k-points) and 10 s (120 k-points) on 4 vCPUs (AMD EPYC).", "r²SCAN single point with band energies (11 atoms, 48 k-points, bands at 78 k-points): 14 s on 16 vCPUs (Intel Xeon).", "r²SCAN single point with band energies (11 atoms, 48 k-points, bands at 16 k-points): 9 s on 4 vCPUs (AMD EPYC).", "HSE06 single point with band energies (11 atoms, 48 k-points, bands at 2 k-points): 18 s on 32 vCPUs (AMD EPYC).", "r²SCAN+SOC single point with band energies (11 atoms, 48 k-points, with a search for the band edges over many further k-points): 21 s on 16 vCPUs (Intel Xeon).", "r²SCAN+SOC ground state and band symmetries (11 atoms, 6×6×6 k-mesh): 81 s on 16 vCPUs (AMD EPYC).", "r²SCAN+SOC single point with independent-particle optics (11 atoms, 135 k-points, 1,080-point k-mesh for the optics, 268 bands): 4.9 min on 16 vCPUs (AMD EPYC).", "r²SCAN single point with independent-particle optics (11 atoms, 135 k-points, 1,080-point k-mesh for the optics, 134 bands): 57 s on 16 vCPUs (Intel Xeon).", "r²SCAN single point with independent-particle optics (11 atoms, 72 k-points, 134 bands, k·p interpolation between the k-points): 39 s on 4 vCPUs (AMD EPYC).", "Together these used 2.3 vCPU-hours."]}}